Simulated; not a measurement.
{"formula": "Li4ZrNbTe2O12", "space_group": "P1", "property": "Bader charges", "method": {"name": "r²SCAN, with Bader's analysis of the density", "program": "our DFT code", "known_error": "In our tests on over 100 crystals, our DFT code's and VASP's mean charges of an element differed by 0.01 e in the median, and by about 0.3 e at most, in perchlorates, where our DFT code's match a calculation with all the electrons."}, "notes": ["Sites are numbered by element in the order of the structure's list, and are given only where an element's atoms differ by 0.05 e or more.", "A Bader charge is not an oxidation state: in a salt it's usually smaller, and in an alloy it also counts how the atoms share the space.", "Our own script averages the atoms' charges, and gives any maximum of the density on a bond between two like atoms of a non-metal or metalloid to those atoms.", "Electrons between the atoms, as in an electride, count as an atom's unless the density has a maximum there.", "The values leave out spin–orbit coupling."], "caution": "The crystal's structure or ground state is in some doubt; see the notes after the results.", "values": {"mean_charges_e": {"Li": 0.9, "Zr": 2.7, "Nb": 2.82, "Te": 3.24, "O": -1.3}, "charges_of_unlike_sites_e": {"Te1": 3.0, "Te2": 3.47, "O1": -1.31, "O2": -1.23, "O3": -1.33, "O4": -1.34, "O5": -1.29, "O6": -1.32, "O7": -1.28, "O8": -1.33, "O9": -1.23, "O10": -1.34, "O11": -1.29, "O12": -1.32}, "mean_basin_volumes_Å3": {"Li": 3.1, "Zr": 10.0, "Nb": 9.3, "Te": 9.4, "O": 13.7}}, "structure": {"cell": {"a": 5.169, "b": 5.514, "c": 7.547, "alpha": 84.92, "beta": 89.97, "gamma": 89.97}, "sites": [["Li", "1a", 0, 0, 0], ["Li", "1a", 0.0028, -0.0168, 0.4913], ["Li", "1a", 0.4966, 0.4826, -0.0101], ["Li", "1a", 0.5031, 0.5048, 0.5007], ["Zr", "1a", 0, 0.5561, 0.2776], ["Nb", "1a", 0.5011, 0.0558, 0.7766], ["Te", "1a", 0.0025, 0.5581, 0.7804], ["Te", "1a", 0.4991, 0.0643, 0.2803], ["O", "1a", 0.1351, 0.5864, 0.0252], ["O", "1a", 0.183, 0.9005, 0.723], ["O", "1a", 0.206, 0.2453, 0.3576], ["O", "1a", 0.3183, 0.7725, 0.356], ["O", "1a", 0.329, 0.3919, 0.7272], ["O", "1a", 0.371, 0.0828, 0.0392], ["O", "1a", 0.6305, 0.0783, 0.5279], ["O", "1a", 0.6628, 0.3756, 0.2242], ["O", "1a", 0.6855, 0.7622, 0.855], ["O", "1a", 0.8094, 0.9012, 0.2253], ["O", "1a", 0.8089, 0.2585, 0.855], ["O", "1a", 0.8688, 0.5856, 0.5361]], "relaxed_in": "r²SCAN", "starting_structure": "a calculated one from the Materials Project"}, "ground_state": {"method": "r²SCAN", "program": "our DFT code", "energy_above_hull_meV_per_atom": 61, "magnetic_order": "none"}, "notes_on_the_results": {"notes": ["The remaining notes are on the crystal's structure and ground state.", "The ground state's Fermi level lies about 0.8 eV above a gap of about 2.3 eV, with 1 electron between them for every 20 atoms.", "By the formula's charges, its Te has a partly filled s shell, so in the real crystal those ions may split into two valences and open a gap. In our tests BaBiO₃, SrBiO₃ and BiO₂ were metals with one Bi site, but had gaps in lower forms with two."]}, "run_times": {"this_property": ["Our DFT code, r²SCAN single point with Bader charges (20 atoms, 420 k-points): 58 s on 16 vCPUs (Intel Xeon)."]}}